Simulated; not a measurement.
{"formula": "GeTe2", "space_group": "I-42d", "property": "lattice thermal conductivity", "of": {"temperature_K": 600}, "method": {"name": "the phonons' Boltzmann equation with three-phonon, four-phonon and isotope scattering, and wave-like tunnelling between branches, on forces from r²SCAN+rVV10", "program": "The DFT code, phono3py 4.13 and FourPhonon 1.3, with our own scripts for the force constants", "known_error": "In our test of r²SCAN near 300 K on 44 crystals that are bonded in three dimensions, it lay typically 13% above single crystals' measured values and 50% above polycrystals', and one in ten was off by a factor of 2."}, "notes": ["The conductivity is a mean over directions, for the perfect lattice as it is at 0 K, whether or not that survives to this temperature.", "The force constants were fitted to the forces in 156 randomly displaced supercells, with Born charges found by perturbation theory with r²SCAN.", "The strongest bonds set the cubic forces' share, which says little of a loosely held atom.", "The carriers' medians are weighted by the heat that each mode carries, and that of the free path needn't be the product of the other two. These medians follow whichever modes still carry the heat, so more scattering can raise them.", "Branches are counted from the lowest at each wavevector.", "The phonons' mesh has 2,366 wavevectors, and a listed mode's share of the heat is that of all its equivalent wavevectors together. The modes nearest Γ also stand for the longer waves that the mesh misses, so their shares, and those of the lowest frequencies, depend on the mesh. The four-phonon rates are sampled at random, so the lifetime and share of a mode that is scattered mostly that way can be far off.", "Tunnelling between branches is in the conductivity, and is left out of the shares of the heat and of the medians.", "The grains' walls are taken to scatter every phonon. The values by axis within one grain have the bulk crystal's tunnelling.", "Wavevectors q are in the reciprocal axes of the conventional cell.", "The values leave out spin–orbit coupling.", "The remaining notes are on the crystal's structure and ground state.", "With spin–orbit coupling a gap in r²SCAN+rVV10 is usually too narrow, so it needn't be nearer the real one than the gap without."], "caution": "The crystal's structure or ground state is in some doubt; see the notes after the results.", "structure": {"cell": {"a": 6.147, "c": 10.747}, "sites": [["Ge", "4a", 0, 0, 0], ["Te", "8d", 0.2611, 0.25, 0.125]], "relaxed_in": "r²SCAN+rVV10", "starting_structure": "a calculated one from the Alexandria database"}, "values": {"conductivity_W_per_m_K": 0.63, "conductivity_by_axis_W_per_m_K": {"a": 0.52, "b": 0.52, "c": 0.86}, "isotopically_pure_conductivity_W_per_m_K": 0.64, "conductivity_in_100_nm_grains_W_per_m_K": 0.57, "conductivity_by_axis_within_one_100_nm_grain_W_per_m_K": {"a": 0.47, "b": 0.47, "c": 0.76}, "frequency_below_which_heat_is_carried_in_100_nm_grains_cm-1": {"50%": 31, "90%": 83}, "percent_of_heat_by_the_lowest_three_branches_in_100_nm_grains": 63, "lattice_thermal_diffusivity_mm2_per_s": 0.52, "isochoric_heat_capacity_MJ_per_m3_K": 1.21, "heat_carriers": {"median_free_path_nm": 6.9, "median_speed_km_per_s": 1.3, "median_lifetime_ps": 5.2, "percent_of_heat_capacity_that_carries_half_the_heat": 2.5}, "frequency_below_which_heat_is_carried_cm-1": {"50%": 29, "90%": 80}, "percent_of_heat_by_frequency_cm-1": {"0 to 10": 6, "10 to 20": 22, "20 to 30": 25, "30 to 40": 15, "40 to 50": 11, "50 to 60": 6, "60 to 70": 4, "70 to 80": 2, "80 to 90": 3, "90 to 100": 2, "over 100": 5}, "percent_of_heat_by_branch": {"1": 32, "2": 19, "3": 17, "4": 5, "5": 8, "6": 5, "7 to 18": 15}, "modes_that_carry_the_most_heat": [{"branch": 3, "at": "q = (0, 0, 1/7)", "equivalent_wavevectors": 2, "frequency_cm-1": 11, "speed_km_per_s": 2.5, "lifetime_ps": 49, "percent_of_heat": 1.9}, {"branch": 3, "at": "q = (1/13, 0, 1/7)", "equivalent_wavevectors": 8, "frequency_cm-1": 18, "speed_km_per_s": 2.9, "lifetime_ps": 12, "percent_of_heat": 1.9}, {"branch": 3, "at": "q = (1/13, 0, 0)", "equivalent_wavevectors": 4, "frequency_cm-1": 10, "speed_km_per_s": 2.4, "lifetime_ps": 22, "percent_of_heat": 1.5}, {"branch": 2, "at": "q = (1/13, 0, 0)", "equivalent_wavevectors": 4, "frequency_cm-1": 9, "speed_km_per_s": 2.0, "lifetime_ps": 33, "percent_of_heat": 1.4}, {"branch": 1, "at": "q = (2/13, 1/13, 1/7)", "equivalent_wavevectors": 16, "frequency_cm-1": 13, "speed_km_per_s": 1.9, "lifetime_ps": 12, "percent_of_heat": 1.4}, {"branch": 1, "at": "q = (1/13, 0, 0)", "equivalent_wavevectors": 4, "frequency_cm-1": 5, "speed_km_per_s": 1.4, "lifetime_ps": 56, "percent_of_heat": 1.2}, {"branch": 3, "at": "q = (2/13, 1/13, 1/7)", "equivalent_wavevectors": 16, "frequency_cm-1": 28, "speed_km_per_s": 2.4, "lifetime_ps": 6.1, "percent_of_heat": 1.1}, {"branch": 1, "at": "q = (1/13, 0, 2/7)", "equivalent_wavevectors": 8, "frequency_cm-1": 13, "speed_km_per_s": 2.1, "lifetime_ps": 15, "percent_of_heat": 1.0}], "heat_capacity_weighted_anharmonic_linewidth_percent_of_frequency": 3.9, "that_linewidth_without_four_phonon_scattering_percent": 2.5, "cubic_forces_at_classical_thermal_displacements_percent_of_harmonic": 27, "four_phonon_percent_of_heat_carrying_phonons_scattering": 21, "tunnelling_percent_of_conductivity": 14}, "ground_state": {"method": "r²SCAN+rVV10", "program": "dft", "energy_above_hull_meV_per_atom": 25, "magnetic_order": "none"}, "notes_on_the_results": {"notes": ["The conductivity would be 30% higher without four-phonon scattering, and 1% higher in the relaxation-time approximation.", "Our own correction for the longest sound waves, which phono3py's mesh samples poorly, gives 5% of the conductivity.", "Tunnelling isn't calculated again for the mean values without four-phonon scattering, with one isotope of each element and in grains, but is held at 0.09 W/(m K).", "By the fitted force constants, the lowest optical mode at Γ is 36 cm⁻¹, with 93% of its kinetic energy on Te; and the lowest mode of the waves that double the cell, at q = (1/2, 0, 1/2), is 26 cm⁻¹, with 78% of its kinetic energy on Te and 22% on Ge. Under 40 cm⁻¹ the fit can be off by tens of cm⁻¹, and can hide a weak instability.", "A separate calculation of its harmonic spectrum, by frozen waves, found no imaginary mode at its own wavevectors.", "The remaining notes are on the crystal's structure and ground state.", "In r²SCAN+rVV10, a gap as narrow as this crystal's is often half the real one, or less."]}, "run_times": {"this_property": ["Drawing of randomly displaced supercells: 1 s on 4 vCPUs (Intel Xeon).", "r²SCAN+rVV10 single point, 160 runs: from 11 s (24 atoms, 16 k-points) to 54 s (30 atoms, 24 k-points) on 16 vCPUs (AMD EPYC), summing to 54 min.", "r²SCAN DFPT permittivity and Born charges with their ground state (6 atoms, 5×5×5 k-mesh, further k-points of its own for the field's response): 25 s on 16 vCPUs (AMD EPYC).", "phono3py and FourPhonon, phonon Boltzmann transport with three-phonon scattering and randomly sampled four-phonon processes, after a fit of force constants to given forces (6 atoms, 2,366 three-phonon q-points): 4.8 min on 16 vCPUs (AMD EPYC).", "Together these used 16 vCPU-hours."]}}